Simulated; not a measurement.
{"step": "Rh(EtCp)(cod)* → Rh(cyclo[CCH2CH2CHCHCH2CH2CH])(EtCp)* + H*", "covered_by": "H*, 20 in the cell, or 11.2 a nm²", "abbreviations": {"EtCp": "ethylcyclopentadienyl, C7H9", "cod": "1,5-cyclooctadiene, C8H12"}, "face": "Rh(211)", "about": "Part of a network of reactions for the thermal atomic layer deposition of Rh on itself. The slab was cut from the crystal at rev-vdW-DF2's lattice (a = 3.811 Å), and is 8.4 Å thick, with its lowest 50% of atoms held. It has (111) terraces three atoms wide, between (100) steps. In rev-vdW-DF2's tests of this slab with Cl, CO and an adatom, a finer k-mesh than the energies' moved an energy of adsorption by up to 0.02 eV (1.3%), a wider cell (where the site was the same) by 0.006 eV (0.4%), and more held layers by 0.03 eV (1.7%), where the percentages are of those energies' mean size. The clean slab has no moment in rev-vdW-DF2, but r²SCAN+rVV10 has a magnetic state that is 2 meV an atom lower, which isn't used.", "method": "Plane-wave PAW DFT in our DFT code. rev-vdW-DF2 made the structures and vibrations, from starts that learned potentials proposed, and r²SCAN+rVV10, optB88-vdW and RPBE are single points on those structures. optB88-vdW is close kin to rev-vdW-DF2, so their agreement shows little. RPBE has no dispersion, so it binds large fragments too weakly, to the slab and to each other. A star marks what is adsorbed. Energies are electronic, with no zero-point energy unless they say so. PET-MAD ran with D3 dispersion. The slab is Rh120, with its lowest 60 atoms held, in a cell of 1.78 nm² by 27.5 Å, with a dipole correction. Its k-mesh is 2×2 shifted for structures and 2×2 shifted for energies, which are extrapolated from a Gaussian smearing of 0.2 eV. Each energy had a search for lower electronic states. rev-vdW-DF2's also tested for a magnet, and the other methods have spin only where it found one. In a bond or a structure the slab's atoms are marked (s) and the layer's (l), and z is from the slab's highest atom under the layer alone. Atoms count as bonded within 1.22 times the sum of their covalent radii plus 0.1 Å, and hollows of different stacking aren't told apart. Wavenumbers are with the slab held still, so by the reduced mass the stretch of a bond to one of its atoms is too low, by up to about half where that atom is much the lighter. The layer is held still too, so the stretch of a heavy atom's bond to one of its light atoms can be several times too low. The layer's copies are spectators, and whatever the equation names is added to them. Every structure has that same count, which stay whole on the slab but are arranged anew, and its energy is taken against the layer alone, as its own search arranged it, which needn't be the lowest way. What is added can squeeze the spectators into the rest of a small cell, which can cost more than on a wide face at this coverage. Only a metal atom that is added, bare or in a complex, may bond to spectators, and not if one of its ligands is their like. Any other bond to one counts as another species, and so as another step. Whether such a layer would form, or last at a process's temperature, isn't tested here. Each reactant and product is at its lowest found, in a cell of its own with the whole layer. But Rh(EtCp)(cod)* was sought by landing the free molecule, so a lower form may lie behind a barrier. A path may pass through such a form, and the values still count from the given one.", "the_layer_alone_in_rev-vdW-DF2": {"copies_by_their_bonds": {"H to 2 Rh": 10, "H to 3 Rh": 10}}, "search": "The learned potential PET-MAD began 18 scans and 40 guesses with the bonds half made, tried tops in 64 further arrangements of the spectators, and refined the lowest. DFT tried 3 of its lowest paths, and a lower one may exist. Moves between sites, of the spectators too, are taken to be faster than the step.", "known_errors": ["Against 15 barriers of small molecules on Ru, Rh, Ir and NiAl, derived from measurements (three are those of functionals that match molecular beams, one of them RPBE), the mean absolute error was 0.41 eV (46% of the mean size) in rev-vdW-DF2, 0.50 (55%) in r²SCAN+rVV10, 0.35 (39%) in optB88-vdW and 0.16 (18%) in RPBE. On average rev-vdW-DF2 put the 7 from the gas 0.56 eV (77%) too low, the 5 splittings on the surface 0.29 eV (31%) too low and the 3 recombinations 0.28 eV (22%) too high. In rev-vdW-DF2, 29 differences between them of over 0.2 eV (0.87 on average) were 58% off, and 86% had the right sign. So rev-vdW-DF2 missed our pass mark (0.2 eV and 25%, with differences under 50% off and 85% right in sign). RPBE met it. Trends between faces are barely tested. No measured case had a halogen, a precursor or a large ligand, or was on Mo or a silicide.", "In all 26 whole reactions that were checked against tabulated enthalpies (of metal halides, carbonyls and RuO₄), all four methods put the way from the gaseous precursor to the film too far uphill, by a mean 1.6 to 1.9 eV a molecule (47% to 57% of the mean size). Their spread doesn't show this error, and how it's shared among the steps is unknown.", "That check is of clean faces. Among spectators only two values were checked, water's binding among O on Ru and CO's barrier to burning among O on Rh (with 0.44 of a layer, against the measured 0.5), and the mean absolute error was 0.18 eV (20% of the mean size) in rev-vdW-DF2, 0.33 (37%) in r²SCAN+rVV10, 0.18 (21%) in optB88-vdW and 0.27 (30%) in RPBE. These are too few for a pass.", "A lower arrangement may exist. A fragment that is no step's reactant has seldom had such a start.", "Of 161 random states and tops on covered faces, a search twice as long from another seed found one lower by over 0.1 eV for 29 (18%), by 1.12 eV at most, and only a higher one for 25. It found one for 1 of the 2 that had none.", "In 14 random cases with no spin in the narrower cells, VASP's r²SCAN+rVV10 gave the saddles' heights over their two ends within 0.008 eV of this program's on average (1.0% of their mean size), and 0.04 eV at worst."], "outcome": "The top is a saddle that was converged on DFT's forces, with a negative curvature along its mode. DFT relaxations from its two sides gave the structures before and after it. Those could stop at 0.05 eV/Å, so either may be a shelf and no true minimum.", "top_above_the_reactants_eV": {"covered": {"rev-vdW-DF2": 0.73, "r²SCAN+rVV10": 0.64, "optB88-vdW": 0.93, "RPBE": 1.25, "range": "0.61 eV, 69% of their mean size (0.29 eV without RPBE)"}, "clean": {"rev-vdW-DF2": 0.47, "r²SCAN+rVV10": 0.46, "optB88-vdW": 0.55, "RPBE": 0.61}}, "top_above_the_free_molecule_eV": {"covered": {"rev-vdW-DF2": -1.6, "r²SCAN+rVV10": -2.37, "optB88-vdW": -1.34, "RPBE": 2.33, "range": "4.70 eV, 246% of their mean size (1.03 eV without RPBE)", "signs": "differ, but only by RPBE's"}, "clean": {"rev-vdW-DF2": -2.77, "r²SCAN+rVV10": -3.43, "optB88-vdW": -2.61, "RPBE": 0.92}}, "rise_of_the_top_from_the_clean_face_eV": {"rev-vdW-DF2": 1.17, "r²SCAN+rVV10": 1.06, "optB88-vdW": 1.27, "RPBE": 1.42, "range": "0.36 eV, 29% of their mean size (0.21 eV without RPBE)", "signs": "agree"}, "entrance": "PET-MAD pressed the molecule through the layer onto the slab and lifted it off in several ways, and DFT relaxed only the highest point of the lowest one or two, with the height of its centre held and springs that keep its bonds from stretching far, which can raise it. A point whose layer then moved by over 0.8 Å is passed over, so the easiest way in may be lower. It lay 3.1 Å from the slab, and at -0.50 eV against the free molecule in rev-vdW-DF2. So no clear barrier over the gas was seen, but the potential may hide one further in.", "rates": {"about": "By transition-state theory, at kT/h over the highest in free energy of the top and the two sides, with no tunnelling, diffusion or count of equivalent paths. Where two fragments meet, a constant is per site, and is to be multiplied by both coverages. The adsorbate's atoms vibrate harmonically on a rigid slab, with imaginary modes and those under 50 cm⁻¹ raised to that, which understates the entropy of what is loosely bound. They leave out the layer's own vibrations and the entropy of its arrangements. The products apart have no energy here, so no rise to them is counted.", "°C": [200, 300, 400], "forward": {"rev-vdW-DF2_zero_point_change_to_the_top_eV": -0.17, "rev-vdW-DF2_prefactor_over_the_top_at_300_°C_per_s": "2.5e+12", "log10_rate_constant_per_s": {"rev-vdW-DF2": [6.4, 7.5, 8.3], "r²SCAN+rVV10": [7.3, 8.3, 8.9], "optB88-vdW": [4.2, 5.7, 6.8], "RPBE": [0.8, 2.9, 4.4], "range": [6.5, 5.4, 4.5], "range_without_RPBE": [3.1, 2.6, 2.1]}}, "from_the_gas": {"about": "Of an ideal gas that is trapped at every collision, and then either leaves or takes this step, on 15 sites a nm². It assumes a free way to where the path begins, which may be a ready hole in the layer, so the real chance may be orders of magnitude lower.", "collisions_per_site_and_s_at_10_Pa": [4600.0, 4200.0, 3900.0], "log10_chance_per_collision_if_the_way_in_is_free": {"rev-vdW-DF2": [0.0, 0.0, 0.0], "r²SCAN+rVV10": [0.0, 0.0, 0.0], "optB88-vdW": [0.0, 0.0, 0.0], "RPBE": [-30.0, -25.9, -22.9], "range": [30.0, 25.9, 22.9], "range_without_RPBE": [0.0, 0.0, 0.0]}}}, "in_rev-vdW-DF2": {"apart": {"Rh(EtCp)(cod)*": "Rh to 2 Rh; C to 1 Rh (×4); Rh to a spectator's H", "H*": "H to 2 Rh"}, "along_the_path": {"before": {"eV_against_the_top_on_the_structures_mesh": -0.24, "parting_C20–H21_Å": 1.15, "bonded": "Rh to 5 Rh; C to 1 Rh (×4); C to 2 Rh; H to 1 Rh"}, "top": {"eV_against_the_top_on_the_structures_mesh": 0.0, "parting_C20–H21_Å": 1.59, "bonded": "Rh to 5 Rh; C to 1 Rh (×4); C to 2 Rh; H to 1 Rh"}, "after": {"eV_against_the_top_on_the_structures_mesh": -0.5, "parting_C20–H21_Å": 2.86, "bonded": "Rh to 5 Rh; C to 1 Rh (×4); C to 2 Rh; H to 3 Rh"}}, "at_the_top": {"bonds_to_the_slab_Å": {"Rh1–Rh(s)": [2.71, 2.79, 2.79, 2.84, 2.9], "C9–Rh(s)": [2.14], "C10–Rh(s)": [2.21], "C12–Rh(s)": [2.02], "C14–Rh(s)": [2.33, 2.5], "C20–Rh(s)": [2.04], "H21–Rh(s)": [1.62]}, "own_bonds_Å": {"C2–C6": 1.53, "C6–C9": 1.54, "C9–C10": 1.49, "C10–C12": 1.48, "C12–C14": 1.47, "Rh1–C16": 2.19, "C9–C16": 1.52, "C14–C16": 1.49, "Rh1–C18": 2.24, "Rh1–C20": 2.21, "C18–C20": 1.41, "C20–C22": 1.52, "C22–C25": 1.54, "Rh1–C28": 2.27, "C25–C28": 1.5, "Rh1–C30": 2.24, "C28–C30": 1.4, "C30–C32": 1.52, "C18–C35": 1.51, "C32–C35": 1.54}, "bader_charge_e": -0.02, "bader_charges_e": {"Rh1": 0.31, "C2": 0.02, "C6": 0.05, "C9": -0.06, "C10": -0.11, "C12": -0.09, "C14": -0.12, "C16": -0.07, "C18": -0.07, "C20": -0.17, "C22": 0.04, "C25": 0.04, "C28": -0.09, "C30": -0.08, "C32": 0.04, "C35": 0.05}, "work_function_eV": {"the_layer_alone": 5.7, "with_it": 4.28}, "wavenumbers_cm-1": "719i 65 82 89 106 111 125 147 151 160 176 186 199 213 219 241 250 263 287 294 321 338 341 391 399 449 478 526 543 558 558 599 650 683 704 720 758 760 778 782 796 804 834 848 856 875 886 900 923 932 948 963 966 967 996 1011 1015 1022 1036 1043 1068 1082 1142 1147 1165 1176 1194 1204 1213 1223 1245 1258 1270 1276 1281 1285 1292 1311 1320 1348 1351 1384 1404 1410 1421 1434 1439 1443 1452 1484 1862 2789 2867 2879 2893 2905 2918 2934 2937 2941 2951 2957 2958 2983 2986 2995 3010 3017 3030 3049 3050", "to_the_nearest_spectators_Å": ["H26–H(l) 1.97", "H26–H(l) 2.34", "H11–H(l) 2.38"], "structure_Å": "Rh1 0.00 0.00 1.07; C2 2.53 -3.57 3.63; H3 3.37 -3.56 4.34; H4 2.30 -4.63 3.40; H5 1.65 -3.14 4.14; C6 2.90 -2.79 2.36; H7 3.80 -3.28 1.92; H8 3.21 -1.77 2.61; C9 1.78 -2.74 1.31; C10 1.28 -4.08 0.88; H11 1.95 -4.93 1.07; C12 -0.09 -4.25 1.43; H13 -0.30 -5.10 2.10; C14 -0.61 -2.91 1.73; H15 -1.38 -2.85 2.50; C16 0.56 -1.98 1.81; H17 0.72 -1.68 2.85; C18 -1.55 -0.20 2.67; H19 -2.25 -1.00 2.41; C20 -1.74 1.02 1.98; H21 -3.24 1.04 1.46; C22 -1.46 2.33 2.70; H23 -2.19 3.09 2.37; H24 -1.64 2.18 3.78; C25 -0.04 2.85 2.44; H26 -0.06 3.57 1.61; H27 0.33 3.42 3.32; C28 0.96 1.78 2.12; H29 1.81 2.11 1.50; C30 1.17 0.63 2.88; H31 2.14 0.14 2.77; C32 0.43 0.38 4.19; H33 0.30 1.36 4.69; H34 1.07 -0.21 4.86; C35 -0.94 -0.32 4.05; H36 -0.84 -1.39 4.28; H37 -1.65 0.07 4.80; Rh(s) -0.24 1.36 -1.47; Rh(s) 0.29 -1.27 -1.45; Rh(s) 2.10 0.47 -0.70; Rh(s) -2.43 0.93 0.07; Rh(s) -1.78 -1.78 0.06; Rh(s) 2.62 -2.18 -0.58; Rh(s) 0.83 -3.95 -1.28; Rh(s) -1.41 -4.42 -0.09; H(l) -1.27 3.34 0.08; H(l) 1.74 4.52 0.45; H(l) 3.95 -6.08 0.48"}}, "notes": ["In RPBE the reactant lies above the free molecule at this structure, so barriers and rates from that state mean little there."], "doubts": ["Some of these results are doubtful; see the notes after them."], "notes_on_the_results": {"doubts": ["Rh(EtCp)(cod)* has a ring that lies on the surface, and holds its Rh by only one carbon, so it's well on the way to splitting.", "Rh(EtCp)(cod)* on the clean face has a ring that lies on the slab, and holds its Rh by only one carbon, so it's well on the way to splitting.", "In rev-vdW-DF2 1 of 5 starts of Rh(EtCp)(cod)* on the clean face didn't stay as they were. The lowest of those became Rh(cod)* + (EtCp)*, 1.08 eV below the given state, which may be short-lived."]}, "run_times": ["a search for a fragment's layers with the learned potential PET-MAD (162 atoms): 3,652 s on 16 vCPUs (AMD EPYC).", "anneals by molecular dynamics, and relaxations with a learned potential, and not DFT (140 atoms): 106 s on one shared H100.", "relaxations with a learned potential, and not DFT (140 atoms): 1 s on one shared H100.", "rev-vdW-DF2 relaxation of a slab in our DFT code, 4 runs (140 atoms): 114 to 231 s each on 16 vCPUs (AMD EPYC).", "rev-vdW-DF2 single point on a slab in our DFT code, with a search for lower electronic states, 4 runs (140 to 177 atoms): 77 to 1,601 s each on 16 vCPUs (AMD EPYC, Intel Xeon).", "a search for a fragment's poses with the learned potential PET-MAD (157 atoms): 3,440 s on 16 vCPUs (AMD EPYC).", "a search for a step's saddles with the learned potential PET-MAD, 2 runs (157 to 177 atoms): 1,781 to 3,713 s each on 16 vCPUs (Intel Xeon).", "a search for a fragment's poses among spectators with the learned potential PET-MAD (177 atoms): 1,913 s on 16 vCPUs (Intel Xeon).", "rev-vdW-DF2 search for a saddle and its ends in our DFT code, with the learned potential PET-MAD choosing the steps (177 atoms): 6,239 s on 16 vCPUs (Intel Xeon).", "r²SCAN+rVV10 single point on a slab in our DFT code, with a search for lower electronic states, 2 runs (140 to 177 atoms): 224 to 296 s each on 16 vCPUs (AMD EPYC).", "optB88-vdW single point on a slab in our DFT code, with a search for lower electronic states, 2 runs (140 to 177 atoms): 86 to 315 s each on 16 vCPUs (AMD EPYC, Intel Xeon).", "RPBE single point on a slab in our DFT code, with a search for lower electronic states, 2 runs (140 to 177 atoms): 63 to 145 s each on 16 vCPUs (AMD EPYC, Intel Xeon).", "rev-vdW-DF2 force constants of an adsorbate by finite differences in our DFT code, 7 runs (177 atoms): 1,669 to 5,502 s each on 16 vCPUs (AMD EPYC, Intel Xeon)."]}